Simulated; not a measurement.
{"formula": "LiBe2AlSe4", "space_group": "I-42m", "property": "band gap", "method": {"name": "HSE06, without phonons or spin–orbit coupling, but for the values that name the coupling", "program": "dft", "known_error": "In our tests on 150 semiconductors to which it gave 1 to 4 eV, HSE06 missed the measured gap by 0.3 eV on average, and was up to about 1 eV too narrow in ionic ones."}, "notes": ["The change that spin–orbit coupling makes to the gap is from HSE06 made self-consistent with it.", "In our tests on 16 gaps under 4 eV, HSE06 with the coupling was 0.2 eV narrower than measured on average, and it can be 1 eV narrower in an ionic crystal."], "structure": {"cell": {"a": 5.398, "c": 10.862}, "sites": [["Li", "2a", 0, 0, 0], ["Be", "4d", 0, 0.5, 0.25], ["Al", "2b", 0, 0, 0.5], ["Se", "8i", 0.246, 0.246, 0.3638]], "relaxed_in": "r²SCAN", "starting_structure": "a calculated one from the Alexandria database"}, "values": {"band_gap_eV": 3.65, "gap_type": "direct", "valence_top_at": "Γ", "conduction_bottom_at": "Γ", "least_direct_gap_eV": 3.65, "band_gap_with_spin_orbit_eV": 3.51, "least_direct_gap_with_spin_orbit_eV": 3.51}, "ground_state": {"method": "r²SCAN", "program": "dft", "energy_above_hull_meV_per_atom": 48, "band_gap_eV": 3.26, "magnetic_order": "none"}, "run_times": {"this_property": ["HSE06 single point with band energies (8 atoms, 32 k-points, bands at 1 k-point): 11 s on 16 vCPUs (Intel Xeon).", "r²SCAN+SOC single point with band energies (8 atoms, 36 k-points, with a search for the band edges over many further k-points): 22 s on 16 vCPUs (Intel Xeon).", "HSE06+SOC single point (8 atoms, 32 k-points): 53 s on 16 vCPUs (Intel Xeon).", "Together these used 23 vCPU-minutes."]}}